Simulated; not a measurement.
{"material": "amorphous Si₈₄H₈N₈ at 2.337 g/cm³", "nominal_atomic_percent": {"H": 8.0, "N": 8.0, "Si": 84.0}, "how_its_cells_were_made": "Learned potentials (NEPs) cooled 6 melts of about 106 atoms (starting temperature 2300 to 3200 K) at 5 to 28 K/ps, at the stated density. Of several coolings of each, the amorphous one of lowest energy was annealed by the learned potential PET-MAD. The amorphous ones were 4 from NEP89 and 2 from the NEP fitted to PBEsol. VASP, in r²SCAN+rVV10 without spin, then relaxed each glass's atoms at 0 K. Springs hindered gas molecules from forming while it was hot. The density is an input. So fast a quench leaves far more dangling bonds than a real film has, and the composition may really crystallise or unmix.", "cell": "Number 4 of 6. One cell's values scatter about the glass's.", "atoms_in_the_cell": {"H": 9, "N": 9, "Si": 91}, "structure": {"method": "A learned potential's quench, last relaxed in r²SCAN+rVV10 by our DFT code.", "cubic_cell_side_angstrom": 12.412, "positions_angstrom": {"H": [[4.56, 6.36, 8.99], [6.26, 5.31, 10.72], [0.58, 0.23, 10.39], [5.35, 10.26, 1.55], [5.26, 11.31, 6.99], [8.17, 11.09, 9.99], [6.67, 7.24, 9.02], [9.14, 1.44, 0.88], [8.99, 11.24, 12.19]], "N": [[1.23, 1.26, 7.43], [8.73, 7.11, 6.58], [8.55, 1.24, 10.54], [6.61, 1.79, 0.04], [10.99, 1.03, 6.54], [1.29, 4.68, 0.77], [6.53, 0.31, 8.77], [10.06, 0.71, 3.86], [6.48, 2.9, 9.79]], "Si": [[6.63, 10.42, 0.79], [4.74, 6.84, 0.34], [4.54, 9.22, 8.37], [6.15, 0.06, 12.08], [3.06, 10.98, 9.32], [7.71, 8.43, 6.0], [5.86, 4.49, 4.58], [7.43, 12.36, 10.19], [6.5, 8.38, 11.81], [3.9, 11.74, 11.52], [6.57, 8.68, 9.43], [8.05, 2.3, 6.83], [12.18, 7.89, 0.82], [4.53, 4.47, 0.79], [7.91, 10.59, 2.73], [6.31, 1.98, 8.32], [11.68, 5.02, 6.3], [0.84, 11.97, 4.47], [6.66, 11.66, 7.41], [3.39, 7.44, 9.23], [1.45, 9.1, 6.21], [1.85, 5.01, 11.52], [3.66, 9.39, 2.87], [9.25, 4.07, 3.61], [11.32, 10.53, 4.63], [10.63, 1.57, 1.04], [11.47, 9.14, 6.52], [1.01, 1.64, 10.7], [1.79, 8.29, 3.98], [1.53, 9.03, 12.15], [10.44, 7.05, 6.04], [5.48, 4.31, 9.9], [10.51, 7.42, 3.76], [5.0, 7.51, 2.54], [7.96, 4.22, 5.61], [0.1, 7.71, 9.46], [0.0, 5.43, 10.15], [11.18, 11.24, 9.96], [9.35, 5.49, 9.24], [10.03, 11.6, 2.98], [4.62, 10.43, 4.73], [3.04, 1.47, 11.74], [11.43, 2.47, 11.51], [10.0, 0.07, 5.47], [3.69, 3.64, 11.19], [4.97, 5.27, 7.83], [8.36, 8.44, 3.7], [0.88, 9.97, 10.09], [7.2, 4.46, 2.61], [10.62, 2.25, 3.31], [1.08, 2.64, 8.57], [7.55, 2.54, 11.13], [7.95, 9.83, 7.86], [7.27, 6.86, 2.31], [2.83, 7.16, 11.48], [11.49, 11.83, 1.21], [12.19, 5.5, 1.12], [10.91, 4.71, 11.77], [2.6, 11.13, 5.8], [1.28, 12.1, 2.11], [4.86, 1.36, 2.89], [11.2, 5.3, 3.2], [2.46, 6.13, 4.6], [8.24, 7.01, 0.15], [5.29, 8.49, 6.05], [2.18, 3.91, 4.02], [4.23, 2.76, 4.73], [10.2, 9.79, 8.4], [10.2, 7.75, 9.63], [12.16, 8.83, 3.02], [8.6, 4.85, 11.4], [1.61, 7.39, 7.78], [8.0, 5.73, 7.36], [10.32, 10.58, 12.01], [11.44, 4.01, 8.35], [10.2, 2.0, 7.79], [2.48, 3.87, 1.77], [10.21, 1.13, 9.98], [7.66, 0.31, 5.65], [4.71, 6.55, 4.71], [2.76, 1.5, 1.63], [1.54, 5.46, 6.57], [0.22, 1.36, 6.0], [12.33, 3.39, 4.64], [2.71, 0.29, 7.54], [6.26, 11.97, 3.87], [2.76, 10.56, 1.01], [6.05, 2.79, 1.39], [2.92, 3.98, 7.78], [10.2, 8.22, 12.0], [4.22, 2.1, 7.06]]}}, "density": {"method": "It's an input.", "g_per_cm3": 2.34}, "pressure": {"method": "The static pressure at that density, in r²SCAN+rVV10 by our DFT code.", "known_error": "It was within 1.5 GPa of VASP's in 19 films. It depends on the quench, and isn't a prediction of a deposited film's stress.", "gpa": 0.0}, "thermal_conductivity": {"method": "Calculated by the harmonic theory of Allen and Feldman, in r²SCAN+rVV10 without spin, by our plane-wave PAW DFT code. That relaxed the cell's atoms again at its volume, to 0.003 eV/Å, and found its force constants by perturbation theory, at 500 eV and the k-point (¼, ¼, ¼). They were interpolated to 4×4×4 wavevectors. The long-ranged forces of the Born charges are left out in this cell, where the filled and empty levels at that k-point, which may be a defect's, lie within 0.5 eV, and the levels there are smeared by 0.05 eV. A mode's diffusivity sums its couplings to the others by the heat flux, and we gave that sum's delta function a Gaussian's standard deviation of 1.1 meV, which is four spacings of the lower half of the modes. The modes have Bose–Einstein statistics, and the structure is frozen at every temperature. Anharmonicity, the long free paths of sound waves, any electrons' heat and a film's interfaces are left out.", "known_error": "It failed its check, and can read far too low. For 17 films of silicon nitride, silicon and carbon at room temperature, it gave a median 0.7 of the measured value, and 0.4 to 1.0 for eight in ten. It told them apart no better than one constant does. Hydrogenated silicon came out at a third of the measured value, and a bulk diamond-like carbon at under a tenth. Three carbon films read 0.8 to 1.5 at room temperature, and 0.4 to 0.9 at 100 K.", "cautions": ["Some of these results are doubtful; see the notes after them."], "at_300_k_w_per_m_k": 0.727, "along_x_y_and_z_at_300_k_w_per_m_k": [0.7, 0.744, 0.736], "by_temperature_w_per_m_k": {"100 K": 0.438, "150 K": 0.575, "200 K": 0.653, "250 K": 0.698, "300 K": 0.727, "400 K": 0.758, "500 K": 0.774, "600 K": 0.783}, "notes_on_the_results": {"cautions": ["In this cell, halving or doubling the Gaussian changes the value at 300 K by 11%.", "In this cell, halving or doubling the Gaussian changes the value at 100 K by 17%."]}}, "run_times": ["r²SCAN+rVV10 relaxation, perturbation theory and Allen–Feldman sums in our DFT code (109 atoms): 2,004 s on 16 vCPUs (AMD EPYC)."]}